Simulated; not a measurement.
{"formula": "Ba2Y3Si2O8F5", "space_group": "Pba2", "property": "phonon spectrum", "method": {"name": "harmonic phonons by finite displacements in r²SCAN", "program": "The DFT code for the forces and phonopy 4.13 for the interpolation, with our own scripts for the force constants and sums", "known_error": "In our tests of r²SCAN on insulators without moments, the highest optical frequency at Γ, without any longitudinal shift, was typically 1.3% from the measured one (91 crystals) and the entropy at 298 K 1.2% (62), with nine in ten within about 6 and 4%, but one soft polar mode was 30% too low."}, "notes": ["The force constants are from frozen waves at 8 distinct wavevectors, on a superlattice that is at least 10 Å across.", "The LO–TO splitting is from Born charges and ε∞ found by perturbation theory with r²SCAN.", "The optical frequencies at Γ are without the shift of the longitudinal modes.", "The sums over the modes are given whether or not the crystal survives to each temperature, and leave out anharmonicity and thermal expansion.", "An instability between the calculated wavevectors could be missed, as could a weak one to a uniform strain.", "The Debye temperature is that of a Debye spectrum with the same mean frequency, and can lie far from the usual one, which rests on the sound waves.", "The dispersion's lines are in the reciprocal axes of the conventional cell, and run from Γ up to the wave that doubles the primitive cell. A point with * is interpolated, which is least sure for the lowest branches, and can make a real mode imaginary. At ζ = 0 the longitudinal modes have their shift for that direction. Only the lowest and the highest modes are listed, and … stands for the rest.", "Wavevectors q are in the reciprocal axes of the conventional cell.", "The remaining notes are on the crystal's structure and ground state.", "The gap in r²SCAN is typically 20 to 30% too narrow, by our tests."], "values": {"has_imaginary_modes": false, "highest_frequency_cm-1": 1016, "optical_frequencies_at_gamma_cm-1": [61, 61, 64, 67, 80, 83, 84, 93, 98, 106, 106, 108, 112, 113, 116, 117, 121, 124, 129, 135, 137, 139, 151, 152, 154, 165, 169, 169, 174, 178, 183, 188, 192, 194, 195, 195, 201, 202, 202, 204, 211, 214, 217, 224, 224, 227, 235, 235, 236, 244, 247, 248, 249, 255, 256, 258, 262, 272, 281, 282, 282, 285, 294, 301, 303, 314, 317, 327, 329, 331, 332, 343, 351, 360, 367, 369, 371, 374, 375, 384, 384, 396, 403, 404, 411, 417, 429, 431, 437, 490, 502, 506, 523, 539, 539, 549, 550, 552, 560, 579, 579, 846, 853, 856, 866, 870, 874, 880, 896, 909, 909, 937, 945, 958, 959, 964, 1000], "highest_longitudinal_frequency_at_gamma_cm-1": 1015, "frequencies_at_zone_boundary_cm-1": {"q = (0, 1/2, 0)": [38, 38, 43, 43, 66, 66, 72, 72, 86, 86, 92, 92, 103, 103, 108, 108, 114, 114, 126, 126, 130, 130, 132, 132, 148, 148, 151, 151, 165, 165, 176, 176, 186, 186, 189, 189, 192, 192, 193, 193, 205, 205, 212, 212, 218, 218, 227, 227, 231, 231, 235, 235, 243, 243, 246, 246, 254, 254, 260, 260, 277, 277, 281, 281, 299, 299, 302, 302, 320, 320, 326, 326, 333, 333, 349, 349, 367, 367, 375, 375, 384, 384, 393, 393, 405, 405, 412, 412, 427, 427, 438, 438, 495, 495, 524, 524, 539, 539, 547, 547, 558, 558, 579, 579, 850, 850, 863, 863, 873, 873, 900, 900, 909, 909, 940, 940, 962, 962, 1000, 1000], "q = (1/2, 0, 0)": [51, 51, 58, 58, 65, 65, 78, 78, 81, 81, 89, 89, 97, 97, 104, 104, 116, 116, 118, 118, 131, 131, 134, 134, 147, 147, 154, 154, 159, 159, 174, 174, 182, 182, 185, 185, 190, 190, 198, 198, 204, 204, 217, 217, 217, 217, 222, 222, 231, 231, 242, 242, 244, 244, 250, 250, 263, 263, 266, 266, 268, 268, 285, 285, 303, 303, 316, 316, 320, 320, 327, 327, 332, 332, 352, 352, 365, 365, 372, 372, 380, 380, 391, 391, 401, 401, 411, 411, 417, 417, 440, 440, 492, 492, 524, 524, 543, 543, 547, 547, 558, 558, 578, 578, 848, 848, 861, 861, 873, 873, 890, 890, 932, 932, 945, 945, 958, 958, 982, 982], "q = (1/2, 1/2, 0)": [53, 53, 62, 62, 67, 67, 70, 70, 82, 82, 84, 84, 102, 102, 102, 102, 116, 116, 122, 122, 131, 131, 134, 134, 146, 146, 154, 154, 164, 164, 167, 167, 179, 179, 190, 190, 192, 192, 194, 194, 203, 203, 216, 216, 218, 218, 230, 230, 235, 235, 241, 241, 245, 245, 250, 250, 257, 257, 262, 262, 274, 274, 284, 284, 288, 288, 323, 323, 323, 323, 328, 328, 332, 332, 339, 339, 370, 370, 374, 374, 375, 375, 400, 400, 406, 406, 406, 406, 419, 419, 439, 439, 503, 503, 514, 514, 542, 542, 549, 549, 558, 558, 578, 578, 848, 848, 860, 860, 873, 873, 888, 888, 935, 935, 936, 936, 970, 970, 979, 979], "q = (0, 0, 1/2)": [55, 60, 60, 66, 66, 77, 82, 85, 90, 90, 91, 94, 95, 102, 104, 108, 111, 114, 116, 116, 125, 128, 135, 136, 141, 142, 144, 145, 156, 162, 169, 171, 176, 178, 183, 185, 188, 191, 193, 194, 201, 204, 210, 215, 217, 218, 221, 223, 228, 230, 232, 236, 240, 247, 248, 258, 259, 260, 264, 266, 269, 270, 275, 283, 288, 288, 290, 300, 301, 317, 326, 328, 329, 336, 340, 344, 354, 360, 376, 382, 382, 384, 399, 400, 412, 420, 422, 426, 437, 449, 458, 461, 492, 494, 504, 507, 522, 526, 544, 544, 550, 551, 554, 582, 846, 849, 856, 860, 877, 880, 882, 895, 911, 915, 936, 963, 965, 976, 980, 1016], "q = (1/2, 0, 1/2)": [55, 55, 62, 62, 76, 76, 81, 81, 89, 89, 91, 91, 100, 100, 104, 104, 113, 113, 119, 119, 125, 125, 137, 137, 142, 142, 152, 152, 154, 154, 173, 173, 176, 176, 181, 181, 188, 188, 195, 195, 205, 205, 210, 210, 218, 218, 222, 222, 233, 233, 237, 237, 238, 238, 241, 241, 259, 259, 264, 264, 274, 274, 277, 277, 294, 294, 295, 295, 313, 313, 327, 327, 336, 336, 341, 341, 360, 360, 373, 373, 387, 387, 406, 406, 411, 411, 424, 424, 439, 439, 464, 464, 492, 492, 507, 507, 523, 523, 547, 547, 549, 549, 564, 564, 846, 846, 858, 858, 879, 879, 888, 888, 920, 920, 947, 947, 969, 969, 997, 997], "q = (0, 1/2, 1/2)": [56, 56, 64, 64, 79, 79, 81, 81, 86, 86, 94, 94, 98, 98, 103, 103, 114, 114, 115, 115, 129, 129, 137, 137, 140, 140, 145, 145, 158, 158, 169, 169, 178, 178, 184, 184, 194, 194, 198, 198, 203, 203, 209, 209, 217, 217, 224, 224, 226, 226, 236, 236, 243, 243, 250, 250, 255, 255, 260, 260, 269, 269, 286, 286, 292, 292, 293, 293, 315, 315, 325, 325, 329, 329, 339, 339, 360, 360, 378, 378, 384, 384, 408, 408, 411, 411, 422, 422, 441, 441, 462, 462, 495, 495, 502, 502, 525, 525, 543, 543, 550, 550, 570, 570, 847, 847, 858, 858, 877, 877, 893, 893, 910, 910, 950, 950, 965, 965, 1003, 1003], "q = (1/2, 1/2, 1/2)": [58, 58, 59, 59, 79, 79, 80, 80, 90, 90, 92, 92, 98, 98, 103, 103, 113, 113, 119, 119, 124, 124, 133, 133, 142, 142, 155, 155, 157, 157, 169, 169, 178, 178, 178, 178, 195, 195, 195, 195, 203, 203, 214, 214, 218, 218, 222, 222, 229, 229, 231, 231, 241, 241, 247, 247, 257, 257, 263, 263, 268, 268, 278, 278, 284, 284, 306, 306, 319, 319, 327, 327, 332, 332, 334, 334, 363, 363, 374, 374, 390, 390, 402, 402, 415, 415, 418, 418, 447, 447, 459, 459, 498, 498, 500, 500, 523, 523, 549, 549, 551, 551, 561, 561, 846, 846, 858, 858, 879, 879, 887, 887, 930, 930, 936, 936, 974, 974, 995, 995]}, "dispersion_cm-1": {"(ζ, 0, 0)": {"ζ = 0": [0, 0, 0, 61, 64, 64, 67, 80, 83, 84, 94, 98, 106, 106, 111, 112, 115, "…", 946, 959, 962, 964, 1000], "ζ = 1/4*": [28, 31, 52, 62, 62, 66, 73, 78, 81, 83, 90, 91, 97, 100, 107, "…", 946, 959, 959, 971, 994], "ζ = 1/2": [51, 51, 58, 58, 65, 65, 78, 78, 81, 81, 89, 89, 97, 97, 104, 104, 116, 116, 118, 118, 131, 131, 134, 134, 147, 147, 154, 154, 159, 159, "…", 890, 890, 932, 932, 945, 945, 958, 958, 982, 982]}, "(0, ζ, 0)": {"ζ = 0": [0, 0, 0, 61, 61, 67, 70, 83, 83, 84, 93, 98, 106, 106, 108, 113, 115, "…", 945, 958, 964, 1000, 1001], "ζ = 1/4*": [20, 22, 40, 54, 57, 67, 68, 81, 81, 88, 94, 97, 102, 107, 109, "…", 943, 960, 964, 1000, 1001], "ζ = 1/2": [38, 38, 43, 43, 66, 66, 72, 72, 86, 86, 92, 92, 103, 103, 108, 108, 114, 114, 126, 126, 130, 130, 132, 132, 148, 148, 151, 151, 165, 165, "…", 900, 900, 909, 909, 940, 940, 962, 962, 1000, 1000]}, "(0, 0, ζ)": {"ζ = 0": [0, 0, 0, 61, 64, 64, 67, 80, 83, 85, 93, 98, 106, 106, 108, 112, 113, 115, "…", 945, 958, 959, 1000, 1015], "ζ = 1/4*": [44, 45, 61, 66, 68, 72, 76, 81, 85, 88, 89, 98, 100, 102, 103, "…", 957, 960, 969, 987, 1015], "ζ = 1/2": [55, 59, 60, 66, 66, 77, 82, 85, 90, 90, 91, 94, 95, 102, 104, "…", 963, 965, 976, 980, 1016]}}, "density_of_states": {"bin_width_cm-1": 100, "percent_of_modes": [11, 22, 22, 14, 9, 9, 0, 0, 7, 6, 0]}, "mean_frequency_cm-1": 351, "mean_frequency_by_element_cm-1": {"Ba": 100, "Y": 197, "Si": 593, "O": 471, "F": 256}, "debye_temperature_of_the_mean_frequency_K": 673, "widest_gap_cm-1": 249, "branch_groups": [{"branches": 92, "range_cm-1": [0, 465], "kinetic_energy_percent": {"F": 32, "O": 30, "Y": 19, "Ba": 13}}, {"branches": 12, "range_cm-1": [489, 597], "kinetic_energy_percent": {"O": 76, "Si": 21}}, {"branches": 16, "range_cm-1": [846, 1016], "kinetic_energy_percent": {"O": 68, "Si": 32}}], "zero_point_energy_meV_per_atom": 65.3, "vibrational_free_energy_meV_per_atom": {"50 K": 65, "100 K": 63, "200 K": 52, "298 K": 33, "600 K": -61, "1000 K": -241}, "vibrational_entropy_J_per_K_mol_atoms": {"50 K": 1.8, "100 K": 6.1, "200 K": 14.9, "298 K": 22.0, "600 K": 36.9, "1000 K": 49.0}, "isochoric_heat_capacity_J_per_K_mol_atoms": {"50 K": 3.7, "100 K": 9.3, "200 K": 16.0, "298 K": 19.3, "600 K": 23.0, "1000 K": 24.2}, "isochoric_specific_heat_at_298_K_J_per_g_K": 0.47, "mean_on_site_force_constant_N_per_m": {"Ba": 102, "Y": 251, "Si": 744, "O": 276, "F": 85}, "rms_displacement_along_one_axis_at_298_K_Å": {"Ba": 0.092, "Y": 0.071, "Si": 0.069, "O": 0.091, "F": 0.112}, "rms_displacement_along_one_axis_at_0_K_Å": {"Ba": 0.038, "Y": 0.035, "Si": 0.041, "O": 0.058, "F": 0.066}, "rms_displacement_by_axis_at_298_K_Å": {"Ba": {"a": 0.091, "b": 0.093, "c": 0.093}, "Y": {"a": 0.066, "b": 0.066, "c": 0.079}, "Si": {"a": 0.07, "b": 0.066, "c": 0.07}, "O": {"a": 0.092, "b": 0.088, "c": 0.093}, "F": {"a": 0.101, "b": 0.125, "c": 0.109}}}, "structure": {"cell": {"a": 8.874, "b": 12.647, "c": 5.095}, "sites": [["Ba", "4c", 0.1414, 0.2945, 0], ["Y", "2a", 0, 0, 0.0042], ["Y", "4c", 0.1781, 0.5609, 0.444], ["Si", "4c", 0.0766, 0.8429, 0.4386], ["O", "4c", 0.0825, 0.8581, 0.7536], ["O", "4c", 0.0885, 0.1264, 0.3176], ["O", "4c", 0.1222, 0.7259, 0.3339], ["O", "4c", 0.1873, 0.9259, 0.2804], ["F", "2b", 0, 0.5, 0.1551], ["F", "4c", 0.0622, 0.4102, 0.6093], ["F", "4c", 0.2273, 0.0779, 0.8436]], "relaxed_in": "r²SCAN", "starting_structure": "a measured one from the Crystallography Open Database"}, "ground_state": {"method": "r²SCAN", "program": "dft", "energy_above_hull_meV_per_atom": 3, "magnetic_order": "none"}, "notes_on_the_results": {"notes": ["The zone's boundary is listed only where a wave doubles the cell. The softest mode there has 47% of its kinetic energy on Ba, 26% on Y and 13% on O. Ba moves furthest."]}, "run_times": {"this_property": ["r²SCAN single point (40 atoms, 32 k-points): 59 s on 4 vCPUs (AMD EPYC).", "r²SCAN single point, 276 runs: from 15 s (40 atoms, 32 k-points) to 60 s (80 atoms, 16 k-points) on 16 vCPUs, summing to 2.6 h.", "r²SCAN DFPT permittivity and Born charges with their ground state (40 atoms, 24 k-points, further k-points of its own for the field's response): 52 s on 16 vCPUs (AMD EPYC).", "phonopy, phonon spectrum and thermal properties from given force constants (40 atoms): 10 s on 4 vCPUs (AMD EPYC).", "phonopy, phonon density of states from given force constants (40 atoms): 4 s on 4 vCPUs (AMD EPYC).", "phonopy, phonon dispersion from given force constants (40 atoms): 3 s on 4 vCPUs (AMD EPYC).", "Together these used 42 vCPU-hours."]}}